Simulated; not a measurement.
{"series": "Exchange of hydroxide, oxide or water for L, with a charge of −1, and a proton, to give Ru(IV) with 1 × L, at a net charge of 0", "what_changes": "the ligand L", "about": "These values are gathered from the members' own records, and the series may have further members that aren't given here. A pair of members is compared in the methods that have both. The methods disagree on it if two put it in opposite orders, each by more than any stated margin, and it's otherwise too close to tell if one is within that margin. Signs are counted likewise. A percentage is null where the mean size is within the margin. Agreement between methods doesn't show that they're right.", "quantities": [{"quantity": "log₁₀ K of exchange, with 12 outer waters", "methods_and_checks": ["Single points in def2-TZVPD and SMD water, with any CCSD(T) in a local approximation (DLPNO) and near its basis limit, on B3LYP-D4's structures and vibrations of the lowest forms that a learned potential proposed, at 25 °C. Any CCSD(T) has ωB97M-V's outer waters. All methods share their arrangements, which scatter by about 6 kJ/mol a solute, so small differences between members may be chance. We found too few measured constants of this sort to check it. As a rough guide, this is the check of our binding constants. Against 553 binding constants that were measured, or follow from measured constants, ωB97M-V's values with 12 outer waters were 2.5 powers of ten off on average (50% of their mean size), with a mean error of +1.8."], "members": [{"member": "nitrate, as NO₃⁻", "note": "[Ru(OH)₄(H₂O)₂] + NO₃⁻ + H⁺ ⇌ [Ru(NO₃)(OH)₃(H₂O)₂] + H₂O.", "ωB97M-V": 0.4, "PBE0-D3(BJ)": 0.4, "r²SCAN-D4": 0.0}, {"member": "sulfate, as HSO₄⁻", "note": "[Ru(OH)₄(H₂O)₂] + HSO₄⁻ + H⁺ ⇌ [RuO(SO₄)(H₂O)₄] + H₂O.", "ωB97M-V": 4.1, "PBE0-D3(BJ)": 2.6, "r²SCAN-D4": -0.6}], "agreement": {"margin": 0.5, "all methods": {"on_each_member's_sign": {"agree": 0, "disagree": 1, "too_close_to_tell": 1}, "on_each_pair's_order": {"agree": 0, "disagree": 1}}, "PBE0-D3(BJ) against ωB97M-V": {"on_each_member's_sign": {"agree": 1, "disagree": 0, "too_close_to_tell": 1}, "on_each_pair's_order": {"agree": 1, "disagree": 0}, "mean_difference": -0.75, "mean_absolute_difference_as_percent_of_the_mean_size": 33.3, "mean_absolute_difference_in_changes_between_members_as_percent_of_their_mean_size": 40.5}, "r²SCAN-D4 against ωB97M-V": {"on_each_member's_sign": {"agree": 0, "disagree": 1, "too_close_to_tell": 1}, "on_each_pair's_order": {"agree": 0, "disagree": 1}, "mean_difference": -2.55, "mean_absolute_difference_as_percent_of_the_mean_size": 113.3, "mean_absolute_difference_in_changes_between_members_as_percent_of_their_mean_size": 116.2}}}, {"quantity": "log₁₀ K of exchange, with no outer waters", "methods_and_checks": ["Single points in def2-TZVPD and SMD water, with any CCSD(T) in a local approximation (DLPNO) and near its basis limit, on B3LYP-D4's structures and vibrations of the lowest forms that a learned potential proposed, at 25 °C. Each species' form was chosen by ωB97M-V, allowing for outer waters, and so needn't be its lowest without them, or in another method. We found too few measured constants of this sort to check it. As a rough guide, this is the check of our binding constants. Against 553 binding constants that were measured, or follow from measured constants, ωB97M-V's values with no outer waters were 9.3 powers of ten off on average (185% of their mean size), with a mean error of +9.3."], "members": [{"member": "nitrate, as NO₃⁻", "note": "[Ru(OH)₄(H₂O)₂] + NO₃⁻ + H⁺ ⇌ [Ru(NO₃)(OH)₃(H₂O)₂] + H₂O.", "ωB97M-V": 2.8, "PBE0-D3(BJ)": 5.4, "r²SCAN-D4": 5.3, "LC-ωPBE-D3(BJ)": 4.8}, {"member": "sulfate, as HSO₄⁻", "note": "[Ru(OH)₄(H₂O)₂] + HSO₄⁻ + H⁺ ⇌ [RuO(SO₄)(H₂O)₄] + H₂O.", "ωB97M-V": 6.9, "PBE0-D3(BJ)": 8.9, "r²SCAN-D4": 6.3, "LC-ωPBE-D3(BJ)": 9.2}], "agreement": {"margin": 0.5, "all methods": {"on_each_member's_sign": {"agree": 2, "disagree": 0}, "on_each_pair's_order": {"agree": 1, "disagree": 0}}, "PBE0-D3(BJ) against ωB97M-V": {"on_each_member's_sign": {"agree": 2, "disagree": 0}, "on_each_pair's_order": {"agree": 1, "disagree": 0}, "mean_difference": 2.3, "mean_absolute_difference_as_percent_of_the_mean_size": 47.4, "mean_absolute_difference_in_changes_between_members_as_percent_of_their_mean_size": 14.6}, "r²SCAN-D4 against ωB97M-V": {"on_each_member's_sign": {"agree": 2, "disagree": 0}, "on_each_pair's_order": {"agree": 1, "disagree": 0}, "mean_difference": 0.95, "mean_absolute_difference_as_percent_of_the_mean_size": 32.0, "mean_absolute_difference_in_changes_between_members_as_percent_of_their_mean_size": 75.6}, "LC-ωPBE-D3(BJ) against ωB97M-V": {"on_each_member's_sign": {"agree": 2, "disagree": 0}, "on_each_pair's_order": {"agree": 1, "disagree": 0}, "mean_difference": 2.15, "mean_absolute_difference_as_percent_of_the_mean_size": 44.3, "mean_absolute_difference_in_changes_between_members_as_percent_of_their_mean_size": 7.3}}}, {"quantity": "the product's shortest bond from the centre to that ligand, in Å", "methods_and_checks": ["B3LYP-D4 in C-PCM water, with no outer waters. Each species' form was chosen by ωB97M-V, allowing for outer waters, and so needn't be its lowest without them, or in another method."], "members": [{"member": "nitrate, as NO₃⁻", "note": "In [Ru(NO₃)(OH)₃(H₂O)₂].", "B3LYP-D4": 2.113}, {"member": "sulfate, as HSO₄⁻", "note": "In [RuO(SO₄)(H₂O)₄].", "B3LYP-D4": 2.038}]}]}